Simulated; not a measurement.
{"series": "A molecule breaks one of a surface atom's bonds (the proton's relay: none; the surface: Ge(110), with one H on each top Ge atom; the site: 1; the bond: to *GeH (a chain bond); the atom's end groups: (NH₂); the atom's bonds to the solid: 3)", "what_changes": "the etchant", "about": "These values are gathered from the members' own records, and the series may have further members that aren't given here. A pair of members is compared in the methods that have both. The methods disagree on it if two put it in opposite orders, each by more than any stated margin, and it's otherwise too close to tell if one is within that margin. Signs are counted likewise. A percentage is null where the mean size is within the margin. Agreement between methods doesn't show that they're right.", "quantities": [{"quantity": "the barrier from the lowest earlier minimum on the surface to the saddle, in eV", "methods_and_checks": ["Plane-wave PAW DFT on slabs in VASP 6.6.1, with no zero-point terms. A learned potential proposed the structures, r²SCAN+rVV10 converged them, and any other method is a single point on those. Where 17 saddles from the same search were set against experiments, mostly for small molecules on silicon and metals, r²SCAN+rVV10's energy from the gas was off by 0.38 eV on average (70% of their mean size), and too low in 16. Against seven measured activation energies of eliminations from silanes, halodisilanes and germanes in the gas, r²SCAN+rVV10 with zero-point terms was off by 0.18 eV on average (8%), and missed our mark on the changes between like reactions (0.28 eV off, or about 100% of their mean size). On those molecules ωB97M-V (7%) and CCSD(T) (5%) met our marks. The highest step of one atom's removal didn't predict the measured activation energies of eight whole etches of Si and SiO₂, and missed our mark. Three of those, all by halogens or their atoms, had a stage for which no path to a stable product was found, and the other five were off by 0.8 eV on average (about 80%). These checks, and any counts of repeated searches, are from calculations in our DFT code, another code. The quickest 26 of 28 steps that were searched afresh in both codes had the same sort of outcome, though in one a search found only a part of the path. Their r²SCAN+rVV10 barriers and other energies differed by a mean 0.018 eV (under 2%), and by at most 0.05 eV but for two reaction energies (0.13 and 0.28 eV), whose searches probably found different products. The other 2 weren't compared. RPBE has no dispersion term, so can put a state that dispersion binds, as it does a large adsorbed molecule, far too high. The methods' agreement is therefore also counted without it. A value “on a cluster” is a hybrid's on the slab, corrected to the named method on a cluster that is cut from it, and so isn't independent of that hybrid's."], "members": [{"member": "HCl", "note": "Its own record lists a doubt. In its adsorbed complex a proton is shared or has passed to a base.", "r²SCAN+rVV10": 2.01, "HSE06-D3(BJ)": 2.11, "rev-vdW-DF2": 1.95, "RPBE": 2.03, "ωB97M-V on a cluster": 2.09}, {"member": "HF", "r²SCAN+rVV10": 2.29, "HSE06-D3(BJ)": 2.53, "rev-vdW-DF2": 2.2, "RPBE": 2.42, "ωB97M-V on a cluster": 2.53}, {"member": "H₂O", "r²SCAN+rVV10": 2.2, "HSE06-D3(BJ)": 2.37, "rev-vdW-DF2": 2.2, "RPBE": 2.6, "ωB97M-V on a cluster": 2.38}], "agreement": {"margin": 0.03, "all methods but RPBE and ωB97M-V on a cluster": {"on_each_member's_sign": {"agree": 3, "disagree": 0}, "on_each_pair's_order": {"agree": 2, "disagree": 0, "too_close_to_tell": 1}}, "all methods": {"on_each_member's_sign": {"agree": 3, "disagree": 0}, "on_each_pair's_order": {"agree": 2, "disagree": 1}}, "HSE06-D3(BJ) against r²SCAN+rVV10": {"on_each_member's_sign": {"agree": 3, "disagree": 0}, "on_each_pair's_order": {"agree": 3, "disagree": 0}, "mean_difference": 0.17, "mean_absolute_difference_as_percent_of_the_mean_size": 7.8, "mean_absolute_difference_in_changes_between_members_as_percent_of_their_mean_size": 50.0}, "rev-vdW-DF2 against r²SCAN+rVV10": {"on_each_member's_sign": {"agree": 3, "disagree": 0}, "on_each_pair's_order": {"agree": 2, "disagree": 0, "too_close_to_tell": 1}, "mean_difference": -0.05, "mean_absolute_difference_as_percent_of_the_mean_size": 2.3, "mean_absolute_difference_in_changes_between_members_as_percent_of_their_mean_size": 32.1}, "RPBE against r²SCAN+rVV10": {"on_each_member's_sign": {"agree": 3, "disagree": 0}, "on_each_pair's_order": {"agree": 2, "disagree": 1}, "mean_difference": 0.183, "mean_absolute_difference_as_percent_of_the_mean_size": 8.5, "mean_absolute_difference_in_changes_between_members_as_percent_of_their_mean_size": 135.7}, "ωB97M-V on a cluster against r²SCAN+rVV10": {"on_each_member's_sign": {"agree": 3, "disagree": 0}, "on_each_pair's_order": {"agree": 3, "disagree": 0}, "mean_difference": 0.167, "mean_absolute_difference_as_percent_of_the_mean_size": 7.7, "mean_absolute_difference_in_changes_between_members_as_percent_of_their_mean_size": 57.1}}}, {"quantity": "the largest rise on the whole way from the reactants to the products, any desorption included, in eV", "methods_and_checks": ["Plane-wave PAW DFT on slabs in VASP 6.6.1, with no zero-point terms. A learned potential proposed the structures, r²SCAN+rVV10 converged them, and any other method is a single point on those. Where 17 saddles from the same search were set against experiments, mostly for small molecules on silicon and metals, r²SCAN+rVV10's energy from the gas was off by 0.38 eV on average (70% of their mean size), and too low in 16. Against seven measured activation energies of eliminations from silanes, halodisilanes and germanes in the gas, r²SCAN+rVV10 with zero-point terms was off by 0.18 eV on average (8%), and missed our mark on the changes between like reactions (0.28 eV off, or about 100% of their mean size). On those molecules ωB97M-V (7%) and CCSD(T) (5%) met our marks. The highest step of one atom's removal didn't predict the measured activation energies of eight whole etches of Si and SiO₂, and missed our mark. Three of those, all by halogens or their atoms, had a stage for which no path to a stable product was found, and the other five were off by 0.8 eV on average (about 80%). These checks, and any counts of repeated searches, are from calculations in our DFT code, another code. The quickest 26 of 28 steps that were searched afresh in both codes had the same sort of outcome, though in one a search found only a part of the path. Their r²SCAN+rVV10 barriers and other energies differed by a mean 0.018 eV (under 2%), and by at most 0.05 eV but for two reaction energies (0.13 and 0.28 eV), whose searches probably found different products. The other 2 weren't compared. RPBE has no dispersion term, so can put a state that dispersion binds, as it does a large adsorbed molecule, far too high. The methods' agreement is therefore also counted without it. A value “on a cluster” is a hybrid's on the slab, corrected to the named method on a cluster that is cut from it, and so isn't independent of that hybrid's."], "members": [{"member": "HCl", "note": "Its own record lists a doubt. In its adsorbed complex a proton is shared or has passed to a base.", "r²SCAN+rVV10": 2.01, "HSE06-D3(BJ)": 2.11, "rev-vdW-DF2": 1.95, "RPBE": 2.03, "ωB97M-V on a cluster": 2.09}, {"member": "HF", "r²SCAN+rVV10": 2.29, "HSE06-D3(BJ)": 2.53, "rev-vdW-DF2": 2.2, "RPBE": 2.42, "ωB97M-V on a cluster": 2.53}, {"member": "H₂O", "r²SCAN+rVV10": 2.2, "HSE06-D3(BJ)": 2.37, "rev-vdW-DF2": 2.2, "RPBE": 2.6, "ωB97M-V on a cluster": 2.38}], "agreement": {"margin": 0.03, "all methods but RPBE and ωB97M-V on a cluster": {"on_each_member's_sign": {"agree": 3, "disagree": 0}, "on_each_pair's_order": {"agree": 2, "disagree": 0, "too_close_to_tell": 1}}, "all methods": {"on_each_member's_sign": {"agree": 3, "disagree": 0}, "on_each_pair's_order": {"agree": 2, "disagree": 1}}, "HSE06-D3(BJ) against r²SCAN+rVV10": {"on_each_member's_sign": {"agree": 3, "disagree": 0}, "on_each_pair's_order": {"agree": 3, "disagree": 0}, "mean_difference": 0.17, "mean_absolute_difference_as_percent_of_the_mean_size": 7.8, "mean_absolute_difference_in_changes_between_members_as_percent_of_their_mean_size": 50.0}, "rev-vdW-DF2 against r²SCAN+rVV10": {"on_each_member's_sign": {"agree": 3, "disagree": 0}, "on_each_pair's_order": {"agree": 2, "disagree": 0, "too_close_to_tell": 1}, "mean_difference": -0.05, "mean_absolute_difference_as_percent_of_the_mean_size": 2.3, "mean_absolute_difference_in_changes_between_members_as_percent_of_their_mean_size": 32.1}, "RPBE against r²SCAN+rVV10": {"on_each_member's_sign": {"agree": 3, "disagree": 0}, "on_each_pair's_order": {"agree": 2, "disagree": 1}, "mean_difference": 0.183, "mean_absolute_difference_as_percent_of_the_mean_size": 8.5, "mean_absolute_difference_in_changes_between_members_as_percent_of_their_mean_size": 135.7}, "ωB97M-V on a cluster against r²SCAN+rVV10": {"on_each_member's_sign": {"agree": 3, "disagree": 0}, "on_each_pair's_order": {"agree": 3, "disagree": 0}, "mean_difference": 0.167, "mean_absolute_difference_as_percent_of_the_mean_size": 7.7, "mean_absolute_difference_in_changes_between_members_as_percent_of_their_mean_size": 57.1}}}, {"quantity": "the saddle's energy from the gas, in eV", "methods_and_checks": ["Plane-wave PAW DFT on slabs in VASP 6.6.1, with no zero-point terms. A learned potential proposed the structures, r²SCAN+rVV10 converged them, and any other method is a single point on those. Where 17 saddles from the same search were set against experiments, mostly for small molecules on silicon and metals, r²SCAN+rVV10's energy from the gas was off by 0.38 eV on average (70% of their mean size), and too low in 16. Against seven measured activation energies of eliminations from silanes, halodisilanes and germanes in the gas, r²SCAN+rVV10 with zero-point terms was off by 0.18 eV on average (8%), and missed our mark on the changes between like reactions (0.28 eV off, or about 100% of their mean size). On those molecules ωB97M-V (7%) and CCSD(T) (5%) met our marks. The highest step of one atom's removal didn't predict the measured activation energies of eight whole etches of Si and SiO₂, and missed our mark. Three of those, all by halogens or their atoms, had a stage for which no path to a stable product was found, and the other five were off by 0.8 eV on average (about 80%). These checks, and any counts of repeated searches, are from calculations in our DFT code, another code. The quickest 26 of 28 steps that were searched afresh in both codes had the same sort of outcome, though in one a search found only a part of the path. Their r²SCAN+rVV10 barriers and other energies differed by a mean 0.018 eV (under 2%), and by at most 0.05 eV but for two reaction energies (0.13 and 0.28 eV), whose searches probably found different products. The other 2 weren't compared. RPBE has no dispersion term, so can put a state that dispersion binds, as it does a large adsorbed molecule, far too high. The methods' agreement is therefore also counted without it. A value “on a cluster” is a hybrid's on the slab, corrected to the named method on a cluster that is cut from it, and so isn't independent of that hybrid's."], "members": [{"member": "HCl", "note": "Its own record lists a doubt. In its adsorbed complex a proton is shared or has passed to a base.", "r²SCAN+rVV10": 1.34, "HSE06-D3(BJ)": 1.44, "rev-vdW-DF2": 1.27, "RPBE": 1.75, "ωB97M-V on a cluster": 1.53}, {"member": "HF", "r²SCAN+rVV10": 1.66, "HSE06-D3(BJ)": 1.93, "rev-vdW-DF2": 1.59, "RPBE": 2.0, "ωB97M-V on a cluster": 1.97}, {"member": "H₂O", "r²SCAN+rVV10": 1.83, "HSE06-D3(BJ)": 2.02, "rev-vdW-DF2": 1.85, "RPBE": 2.48, "ωB97M-V on a cluster": 2.04}], "agreement": {"margin": 0.03, "all methods but RPBE and ωB97M-V on a cluster": {"on_each_member's_sign": {"agree": 3, "disagree": 0}, "on_each_pair's_order": {"agree": 3, "disagree": 0}}, "all methods": {"on_each_member's_sign": {"agree": 3, "disagree": 0}, "on_each_pair's_order": {"agree": 3, "disagree": 0}}, "HSE06-D3(BJ) against r²SCAN+rVV10": {"on_each_member's_sign": {"agree": 3, "disagree": 0}, "on_each_pair's_order": {"agree": 3, "disagree": 0}, "mean_difference": 0.187, "mean_absolute_difference_as_percent_of_the_mean_size": 11.6, "mean_absolute_difference_in_changes_between_members_as_percent_of_their_mean_size": 34.7}, "rev-vdW-DF2 against r²SCAN+rVV10": {"on_each_member's_sign": {"agree": 3, "disagree": 0}, "on_each_pair's_order": {"agree": 3, "disagree": 0}, "mean_difference": -0.04, "mean_absolute_difference_as_percent_of_the_mean_size": 3.3, "mean_absolute_difference_in_changes_between_members_as_percent_of_their_mean_size": 18.4}, "RPBE against r²SCAN+rVV10": {"on_each_member's_sign": {"agree": 3, "disagree": 0}, "on_each_pair's_order": {"agree": 3, "disagree": 0}, "mean_difference": 0.467, "mean_absolute_difference_as_percent_of_the_mean_size": 29.0, "mean_absolute_difference_in_changes_between_members_as_percent_of_their_mean_size": 63.3}, "ωB97M-V on a cluster against r²SCAN+rVV10": {"on_each_member's_sign": {"agree": 3, "disagree": 0}, "on_each_pair's_order": {"agree": 3, "disagree": 0}, "mean_difference": 0.237, "mean_absolute_difference_as_percent_of_the_mean_size": 14.7, "mean_absolute_difference_in_changes_between_members_as_percent_of_their_mean_size": 24.5}}}, {"quantity": "the adsorption energy, in eV", "methods_and_checks": ["Plane-wave PAW DFT on slabs in VASP 6.6.1, with no zero-point terms. A learned potential proposed the structures, r²SCAN+rVV10 converged them, and any other method is a single point on those. Where 17 saddles from the same search were set against experiments, mostly for small molecules on silicon and metals, r²SCAN+rVV10's energy from the gas was off by 0.38 eV on average (70% of their mean size), and too low in 16. Against seven measured activation energies of eliminations from silanes, halodisilanes and germanes in the gas, r²SCAN+rVV10 with zero-point terms was off by 0.18 eV on average (8%), and missed our mark on the changes between like reactions (0.28 eV off, or about 100% of their mean size). On those molecules ωB97M-V (7%) and CCSD(T) (5%) met our marks. The highest step of one atom's removal didn't predict the measured activation energies of eight whole etches of Si and SiO₂, and missed our mark. Three of those, all by halogens or their atoms, had a stage for which no path to a stable product was found, and the other five were off by 0.8 eV on average (about 80%). These checks, and any counts of repeated searches, are from calculations in our DFT code, another code. The quickest 26 of 28 steps that were searched afresh in both codes had the same sort of outcome, though in one a search found only a part of the path. Their r²SCAN+rVV10 barriers and other energies differed by a mean 0.018 eV (under 2%), and by at most 0.05 eV but for two reaction energies (0.13 and 0.28 eV), whose searches probably found different products. The other 2 weren't compared. RPBE has no dispersion term, so can put a state that dispersion binds, as it does a large adsorbed molecule, far too high. The methods' agreement is therefore also counted without it. A value “on a cluster” is a hybrid's on the slab, corrected to the named method on a cluster that is cut from it, and so isn't independent of that hybrid's."], "members": [{"member": "HCl", "note": "Its own record lists a doubt. In its adsorbed complex a proton is shared or has passed to a base.", "r²SCAN+rVV10": -0.67, "HSE06-D3(BJ)": -0.67, "rev-vdW-DF2": -0.68, "RPBE": -0.29, "ωB97M-V on a cluster": -0.56}, {"member": "HF", "r²SCAN+rVV10": -0.63, "HSE06-D3(BJ)": -0.6, "rev-vdW-DF2": -0.61, "RPBE": -0.42, "ωB97M-V on a cluster": -0.57}, {"member": "H₂O", "r²SCAN+rVV10": -0.37, "HSE06-D3(BJ)": -0.35, "rev-vdW-DF2": -0.35, "RPBE": -0.12, "ωB97M-V on a cluster": -0.34}], "agreement": {"margin": 0.03, "all methods but RPBE and ωB97M-V on a cluster": {"on_each_member's_sign": {"agree": 3, "disagree": 0}, "on_each_pair's_order": {"agree": 3, "disagree": 0}}, "all methods": {"on_each_member's_sign": {"agree": 3, "disagree": 0}, "on_each_pair's_order": {"agree": 2, "disagree": 1}}, "HSE06-D3(BJ) against r²SCAN+rVV10": {"on_each_member's_sign": {"agree": 3, "disagree": 0}, "on_each_pair's_order": {"agree": 3, "disagree": 0}, "mean_difference": 0.0167, "mean_absolute_difference_as_percent_of_the_mean_size": 3.0, "mean_absolute_difference_in_changes_between_members_as_percent_of_their_mean_size": 10.0}, "rev-vdW-DF2 against r²SCAN+rVV10": {"on_each_member's_sign": {"agree": 3, "disagree": 0}, "on_each_pair's_order": {"agree": 3, "disagree": 0}, "mean_difference": 0.01, "mean_absolute_difference_as_percent_of_the_mean_size": 3.0, "mean_absolute_difference_in_changes_between_members_as_percent_of_their_mean_size": 10.0}, "RPBE against r²SCAN+rVV10": {"on_each_member's_sign": {"agree": 3, "disagree": 0}, "on_each_pair's_order": {"agree": 2, "disagree": 1}, "mean_difference": 0.28, "mean_absolute_difference_as_percent_of_the_mean_size": 50.3, "mean_absolute_difference_in_changes_between_members_as_percent_of_their_mean_size": 56.7}, "ωB97M-V on a cluster against r²SCAN+rVV10": {"on_each_member's_sign": {"agree": 3, "disagree": 0}, "on_each_pair's_order": {"agree": 2, "disagree": 0, "too_close_to_tell": 1}, "mean_difference": 0.0667, "mean_absolute_difference_as_percent_of_the_mean_size": 12.0, "mean_absolute_difference_in_changes_between_members_as_percent_of_their_mean_size": 26.7}}}, {"quantity": "the reaction energy, in eV", "methods_and_checks": ["Plane-wave PAW DFT on slabs in VASP 6.6.1, with no zero-point terms. A learned potential proposed the structures, r²SCAN+rVV10 converged them, and any other method is a single point on those. Where 17 saddles from the same search were set against experiments, mostly for small molecules on silicon and metals, r²SCAN+rVV10's energy from the gas was off by 0.38 eV on average (70% of their mean size), and too low in 16. Against seven measured activation energies of eliminations from silanes, halodisilanes and germanes in the gas, r²SCAN+rVV10 with zero-point terms was off by 0.18 eV on average (8%), and missed our mark on the changes between like reactions (0.28 eV off, or about 100% of their mean size). On those molecules ωB97M-V (7%) and CCSD(T) (5%) met our marks. The highest step of one atom's removal didn't predict the measured activation energies of eight whole etches of Si and SiO₂, and missed our mark. Three of those, all by halogens or their atoms, had a stage for which no path to a stable product was found, and the other five were off by 0.8 eV on average (about 80%). These checks, and any counts of repeated searches, are from calculations in our DFT code, another code. The quickest 26 of 28 steps that were searched afresh in both codes had the same sort of outcome, though in one a search found only a part of the path. Their r²SCAN+rVV10 barriers and other energies differed by a mean 0.018 eV (under 2%), and by at most 0.05 eV but for two reaction energies (0.13 and 0.28 eV), whose searches probably found different products. The other 2 weren't compared. RPBE has no dispersion term, so can put a state that dispersion binds, as it does a large adsorbed molecule, far too high. The methods' agreement is therefore also counted without it. A value “on a cluster” is a hybrid's on the slab, corrected to the named method on a cluster that is cut from it, and so isn't independent of that hybrid's."], "members": [{"member": "HCl", "note": "Its own record lists a doubt. In its adsorbed complex a proton is shared or has passed to a base.", "r²SCAN+rVV10": 0.75, "HSE06-D3(BJ)": 0.78, "rev-vdW-DF2": 0.8, "RPBE": 1.48, "ωB97M-V on a cluster": 0.75}, {"member": "HF", "note": "It's to the lowest product found. The path's own is +0.70 eV in r²SCAN+rVV10. ", "r²SCAN+rVV10": 0.38, "HSE06-D3(BJ)": 0.61, "rev-vdW-DF2": 0.5, "RPBE": 0.99}, {"member": "H₂O", "r²SCAN+rVV10": 0.95, "HSE06-D3(BJ)": 1.1, "rev-vdW-DF2": 1.04, "RPBE": 1.67, "ωB97M-V on a cluster": 0.93}], "agreement": {"margin": 0.03, "all methods but RPBE and ωB97M-V on a cluster": {"on_each_member's_sign": {"agree": 3, "disagree": 0}, "on_each_pair's_order": {"agree": 3, "disagree": 0}}, "all methods": {"on_each_member's_sign": {"agree": 3, "disagree": 0}, "on_each_pair's_order": {"agree": 3, "disagree": 0}}, "HSE06-D3(BJ) against r²SCAN+rVV10": {"on_each_member's_sign": {"agree": 3, "disagree": 0}, "on_each_pair's_order": {"agree": 3, "disagree": 0}, "mean_difference": 0.137, "mean_absolute_difference_as_percent_of_the_mean_size": 19.7, "mean_absolute_difference_in_changes_between_members_as_percent_of_their_mean_size": 35.1}, "rev-vdW-DF2 against r²SCAN+rVV10": {"on_each_member's_sign": {"agree": 3, "disagree": 0}, "on_each_pair's_order": {"agree": 3, "disagree": 0}, "mean_difference": 0.0867, "mean_absolute_difference_as_percent_of_the_mean_size": 12.5, "mean_absolute_difference_in_changes_between_members_as_percent_of_their_mean_size": 12.3}, "RPBE against r²SCAN+rVV10": {"on_each_member's_sign": {"agree": 3, "disagree": 0}, "on_each_pair's_order": {"agree": 3, "disagree": 0}, "mean_difference": 0.687, "mean_absolute_difference_as_percent_of_the_mean_size": 99.0, "mean_absolute_difference_in_changes_between_members_as_percent_of_their_mean_size": 21.1}, "ωB97M-V on a cluster against r²SCAN+rVV10": {"on_each_member's_sign": {"agree": 2, "disagree": 0}, "on_each_pair's_order": {"agree": 1, "disagree": 0}, "mean_difference": -0.01, "mean_absolute_difference_as_percent_of_the_mean_size": 1.2, "mean_absolute_difference_in_changes_between_members_as_percent_of_their_mean_size": 10.0}}}]}